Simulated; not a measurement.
{"series": "Core levels after adsorption of NbCl5 on bare silicides and aluminides", "what_changes": "the compound", "about": "These values are gathered from the members' own records, and the series may have further members that aren't given here. A pair of members is compared in the methods that have both. The methods disagree on it if two put it in opposite orders, each by more than any stated margin, and it's otherwise too close to tell if one is within that margin. Signs are counted likewise. A percentage is null where the mean size is within the margin. Agreement between methods doesn't show that they're right.", "quantities": [{"quantity": "Nb 3d5/2 binding energy from the Fermi level, in eV", "methods_and_checks": ["Plane-wave PAW DFT in VASP 6.6.1, as the difference of total energies with and without a core hole, corrected on a surface for the hole's periodic images. Each functional takes the same structure, which r²SCAN+rVV10 in our DFT code relaxed, mostly from a learned potential's proposal. Each element's binding energies are tied to one measured line, so the functionals' agreement on their size shows little, and it's their changes between members that test them. The runs have a frozen core, and on our test molecules r²SCAN's 2p shifts of Al, Si, P and S were on average 6 to 7% larger than all-electron PySCF's, by up to 0.6 eV, and some metals' were off by as large a share or more. A small shift whose initial- and final-state parts nearly cancel can be off by a larger one. A member with unlike atoms of an element gives the sort that its note names. Unless the quantity names an element, that atom can be of another element from one member to the next, as the one that binds comes first. Outside metals each face has its own zero, its vacuum level, so a change of binding energy between faces includes that of their potentials, and spectra wouldn't show it as it stands. Members can differ in their site and coverage, and their own records have the known errors."], "members": [{"member": "bare NiAl(110)", "note": "3d5/2 of Nb in NbCl5, bonded to 5 Cl, and to Ni of the surface; its own record has a doubt; its sort is unchecked against measurements", "r²SCAN": 204.0, "RPBE": 204.04, "PBEsol": 204.11}, {"member": "bare RuAl(110)", "note": "3d5/2 of Nb in NbCl5, bonded to 5 Cl, and to Al of the surface; its sort is unchecked against measurements", "r²SCAN": 204.74, "RPBE": 204.51, "PBEsol": 204.47}], "agreement": {"margin": 0.1, "all methods": {"on_each_member's_sign": {"agree": 2, "disagree": 0}, "on_each_pair's_order": {"agree": 1, "disagree": 0}}, "RPBE against r²SCAN": {"on_each_member's_sign": {"agree": 2, "disagree": 0}, "on_each_pair's_order": {"agree": 1, "disagree": 0}, "mean_difference": -0.095, "mean_absolute_difference_as_percent_of_the_mean_size": 0.1, "mean_absolute_difference_in_changes_between_members_as_percent_of_their_mean_size": 36.5}, "PBEsol against r²SCAN": {"on_each_member's_sign": {"agree": 2, "disagree": 0}, "on_each_pair's_order": {"agree": 1, "disagree": 0}, "mean_difference": -0.08, "mean_absolute_difference_as_percent_of_the_mean_size": 0.1, "mean_absolute_difference_in_changes_between_members_as_percent_of_their_mean_size": 51.4}}}, {"quantity": "shift from free NbCl5's Nb bonded to 5 Cl, in eV", "methods_and_checks": ["Plane-wave PAW DFT in VASP 6.6.1, as the difference of total energies with and without a core hole, corrected on a surface for the hole's periodic images. Each functional takes the same structure, which r²SCAN+rVV10 in our DFT code relaxed, mostly from a learned potential's proposal. Each element's binding energies are tied to one measured line, so the functionals' agreement on their size shows little, and it's their changes between members that test them. The runs have a frozen core, and on our test molecules r²SCAN's 2p shifts of Al, Si, P and S were on average 6 to 7% larger than all-electron PySCF's, by up to 0.6 eV, and some metals' were off by as large a share or more. A small shift whose initial- and final-state parts nearly cancel can be off by a larger one. A member with unlike atoms of an element gives the sort that its note names. Unless the quantity names an element, that atom can be of another element from one member to the next, as the one that binds comes first. Outside metals each face has its own zero, its vacuum level, so a change of binding energy between faces includes that of their potentials, and spectra wouldn't show it as it stands. Members can differ in their site and coverage, and their own records have the known errors."], "members": [{"member": "bare NiAl(110)", "note": "3d5/2 of Nb in NbCl5, bonded to 5 Cl, and to Ni of the surface; counted from free NbCl5's Nb bonded to 5 Cl; its own record has a doubt; its sort is unchecked against measurements", "r²SCAN": -5.89, "RPBE": -5.52, "PBEsol": -5.22}, {"member": "bare RuAl(110)", "note": "3d5/2 of Nb in NbCl5, bonded to 5 Cl, and to Al of the surface; counted from free NbCl5's Nb bonded to 5 Cl; its sort is unchecked against measurements", "r²SCAN": -5.22, "RPBE": -5.08, "PBEsol": -4.86}], "agreement": {"margin": 0.1, "all methods": {"on_each_member's_sign": {"agree": 2, "disagree": 0}, "on_each_pair's_order": {"agree": 1, "disagree": 0}}, "RPBE against r²SCAN": {"on_each_member's_sign": {"agree": 2, "disagree": 0}, "on_each_pair's_order": {"agree": 1, "disagree": 0}, "mean_difference": 0.255, "mean_absolute_difference_as_percent_of_the_mean_size": 4.6, "mean_absolute_difference_in_changes_between_members_as_percent_of_their_mean_size": 34.3}, "PBEsol against r²SCAN": {"on_each_member's_sign": {"agree": 2, "disagree": 0}, "on_each_pair's_order": {"agree": 1, "disagree": 0}, "mean_difference": 0.515, "mean_absolute_difference_as_percent_of_the_mean_size": 9.3, "mean_absolute_difference_in_changes_between_members_as_percent_of_their_mean_size": 46.3}}}, {"quantity": "Cl 2p3/2 binding energy from the Fermi level, in eV", "methods_and_checks": ["Plane-wave PAW DFT in VASP 6.6.1, as the difference of total energies with and without a core hole, corrected on a surface for the hole's periodic images. Each functional takes the same structure, which r²SCAN+rVV10 in our DFT code relaxed, mostly from a learned potential's proposal. Each element's binding energies are tied to one measured line, so the functionals' agreement on their size shows little, and it's their changes between members that test them. The runs have a frozen core, and on our test molecules r²SCAN's 2p shifts of Al, Si, P and S were on average 6 to 7% larger than all-electron PySCF's, by up to 0.6 eV, and some metals' were off by as large a share or more. A small shift whose initial- and final-state parts nearly cancel can be off by a larger one. A member with unlike atoms of an element gives the sort that its note names. Unless the quantity names an element, that atom can be of another element from one member to the next, as the one that binds comes first. Outside metals each face has its own zero, its vacuum level, so a change of binding energy between faces includes that of their potentials, and spectra wouldn't show it as it stands. Members can differ in their site and coverage, and their own records have the known errors."], "members": [{"member": "bare NiAl(110)", "note": "2p3/2 of Cl in NbCl5, bonded to Nb, and to Al of the surface; its sort is unchecked against measurements", "r²SCAN": 198.46, "RPBE": 198.53, "PBEsol": 198.62}, {"member": "bare RuAl(110)", "note": "2p3/2 of Cl in NbCl5, bonded to Nb, and to Ru of the surface; its sort is unchecked against measurements", "r²SCAN": 198.54, "RPBE": 198.6, "PBEsol": 198.66}], "agreement": {"margin": 0.1, "all methods": {"on_each_member's_sign": {"agree": 2, "disagree": 0}, "on_each_pair's_order": {"agree": 0, "disagree": 0, "too_close_to_tell": 1}}, "RPBE against r²SCAN": {"on_each_member's_sign": {"agree": 2, "disagree": 0}, "on_each_pair's_order": {"agree": 0, "disagree": 0, "too_close_to_tell": 1}, "mean_difference": 0.065, "mean_absolute_difference_as_percent_of_the_mean_size": 0.0, "mean_absolute_difference_in_changes_between_members_as_percent_of_their_mean_size": null}, "PBEsol against r²SCAN": {"on_each_member's_sign": {"agree": 2, "disagree": 0}, "on_each_pair's_order": {"agree": 0, "disagree": 0, "too_close_to_tell": 1}, "mean_difference": 0.14, "mean_absolute_difference_as_percent_of_the_mean_size": 0.1, "mean_absolute_difference_in_changes_between_members_as_percent_of_their_mean_size": null}}}, {"quantity": "shift from free NbCl5's Cl bonded to Nb, in eV", "methods_and_checks": ["Plane-wave PAW DFT in VASP 6.6.1, as the difference of total energies with and without a core hole, corrected on a surface for the hole's periodic images. Each functional takes the same structure, which r²SCAN+rVV10 in our DFT code relaxed, mostly from a learned potential's proposal. Each element's binding energies are tied to one measured line, so the functionals' agreement on their size shows little, and it's their changes between members that test them. The runs have a frozen core, and on our test molecules r²SCAN's 2p shifts of Al, Si, P and S were on average 6 to 7% larger than all-electron PySCF's, by up to 0.6 eV, and some metals' were off by as large a share or more. A small shift whose initial- and final-state parts nearly cancel can be off by a larger one. A member with unlike atoms of an element gives the sort that its note names. Unless the quantity names an element, that atom can be of another element from one member to the next, as the one that binds comes first. Outside metals each face has its own zero, its vacuum level, so a change of binding energy between faces includes that of their potentials, and spectra wouldn't show it as it stands. Members can differ in their site and coverage, and their own records have the known errors."], "members": [{"member": "bare NiAl(110)", "note": "2p3/2 of Cl in NbCl5, bonded to Nb, and to Al of the surface; counted from free NbCl5's Cl bonded to Nb (the mean of 5 such atoms, at 205.83 eV in r²SCAN, which lie from 205.43 to 206.10); its sort is unchecked against measurements", "r²SCAN": -2.54, "RPBE": -2.57, "PBEsol": -2.4}, {"member": "bare RuAl(110)", "note": "2p3/2 of Cl in NbCl5, bonded to Nb, and to Ru of the surface; counted from free NbCl5's Cl bonded to Nb (the mean of 5 such atoms, at 205.83 eV in r²SCAN, which lie from 205.43 to 206.10); its sort is unchecked against measurements", "r²SCAN": -2.55, "RPBE": -2.54, "PBEsol": -2.38}], "agreement": {"margin": 0.1, "all methods": {"on_each_member's_sign": {"agree": 2, "disagree": 0}, "on_each_pair's_order": {"agree": 0, "disagree": 0, "too_close_to_tell": 1}}, "RPBE against r²SCAN": {"on_each_member's_sign": {"agree": 2, "disagree": 0}, "on_each_pair's_order": {"agree": 0, "disagree": 0, "too_close_to_tell": 1}, "mean_difference": -0.01, "mean_absolute_difference_as_percent_of_the_mean_size": 0.8, "mean_absolute_difference_in_changes_between_members_as_percent_of_their_mean_size": null}, "PBEsol against r²SCAN": {"on_each_member's_sign": {"agree": 2, "disagree": 0}, "on_each_pair's_order": {"agree": 0, "disagree": 0, "too_close_to_tell": 1}, "mean_difference": 0.155, "mean_absolute_difference_as_percent_of_the_mean_size": 6.1, "mean_absolute_difference_in_changes_between_members_as_percent_of_their_mean_size": null}}}, {"quantity": "shift from the substrate's own line, of a surface atom that the species has changed, in eV", "methods_and_checks": ["Plane-wave PAW DFT in VASP 6.6.1, as the difference of total energies with and without a core hole, corrected on a surface for the hole's periodic images. Each functional takes the same structure, which r²SCAN+rVV10 in our DFT code relaxed, mostly from a learned potential's proposal. Each element's binding energies are tied to one measured line, so the functionals' agreement on their size shows little, and it's their changes between members that test them. The runs have a frozen core, and on our test molecules r²SCAN's 2p shifts of Al, Si, P and S were on average 6 to 7% larger than all-electron PySCF's, by up to 0.6 eV, and some metals' were off by as large a share or more. A small shift whose initial- and final-state parts nearly cancel can be off by a larger one. A member with unlike atoms of an element gives the sort that its note names. Unless the quantity names an element, that atom can be of another element from one member to the next, as the one that binds comes first. Outside metals each face has its own zero, its vacuum level, so a change of binding energy between faces includes that of their potentials, and spectra wouldn't show it as it stands. Members can differ in their site and coverage, and their own records have the known errors."], "members": [{"member": "bare NiAl(110)", "note": "2p3/2 of surface Ni bonded to 6 Al and 4 Ni, and to Nb of the species; its sort is unchecked against measurements", "r²SCAN": 0.39, "RPBE": 0.32, "PBEsol": 0.31}, {"member": "bare RuAl(110)", "note": "3d5/2 of surface Ru bonded to 6 Al and 4 Ru, and to Cl of the species; its sort is unchecked against measurements", "r²SCAN": 0.28, "RPBE": 0.26, "PBEsol": 0.28}], "agreement": {"margin": 0.1, "all methods": {"on_each_member's_sign": {"agree": 2, "disagree": 0}, "on_each_pair's_order": {"agree": 0, "disagree": 0, "too_close_to_tell": 1}}, "RPBE against r²SCAN": {"on_each_member's_sign": {"agree": 2, "disagree": 0}, "on_each_pair's_order": {"agree": 0, "disagree": 0, "too_close_to_tell": 1}, "mean_difference": -0.045, "mean_absolute_difference_as_percent_of_the_mean_size": 13.4, "mean_absolute_difference_in_changes_between_members_as_percent_of_their_mean_size": 45.5}, "PBEsol against r²SCAN": {"on_each_member's_sign": {"agree": 2, "disagree": 0}, "on_each_pair's_order": {"agree": 0, "disagree": 0, "too_close_to_tell": 1}, "mean_difference": -0.04, "mean_absolute_difference_as_percent_of_the_mean_size": 11.9, "mean_absolute_difference_in_changes_between_members_as_percent_of_their_mean_size": 72.7}}}]}